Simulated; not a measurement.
{"formula": "K2CrNpTe4", "space_group": "P2/m", "property": "orbital make-up of the electronic states", "method": {"name": "r²SCAN+rVV10, with Löwdin's projections of the states", "program": "our DFT code", "known_error": "In our tests on 61 crystals, our DFT code and VASP agreed within 0.05 eV on a centre and 1 point on a share nine times in ten, but another choice of orbitals often changes a share by 10 to 60% of itself, and typically moves a centre by 0.1 eV, or by 0.3 for an early metal's d and 0.7 for a metal's p."}, "notes": ["Our DFT code projects the states on free atoms' orbitals, made orthogonal by Löwdin's method, and our own script averages over energy, so counts and shares are approximate.", "A shell's centre is the mean energy of the middle 80% of its filled states, over all its element's atoms, and its marks are the means around their 10% and 90% points. Its count includes its share of the bonds, so a formally empty shell has one too.", "Energies are from the Fermi level, and states are counted down to −12 eV, or −17 for K 3p, Cr 3d, Np 6d, Te 5s and Te 5p. A shell may have gaps between its marks, so its centre is a mean and needn't be a level. Weight in a distant band can pull a mark far out, and the centre too.", "In reality the 5f states of Np are much changed by spin–orbit coupling and by correlation, which are left out, so their figures are only a rough guide.", "Densities of states are of both spins, and are converged to about 5%, except beside narrow peaks and in dips. Those at the Fermi level are averaged over about 0.1 eV, so beside a steep edge they take in its tail.", "The empty d shell of K isn't projected on, though those of Ca, Sr and Ba are. So the other atoms' figures take in part of that weight, and can read up to about a fifth higher than they would beside one of those three.", "The rest of the states lies in shells that aren't named, such as most elements' outer s, or in no orbital, as between the atoms. Most metals' empty p shells aren't projected on, so their neighbours' counts and shares take in part of that weight.", "The d shell of Np is wide enough to take in part of the neighbours' states, so its weight in the filled states and at the Fermi level can be too high.", "These states are calculated without spin–orbit coupling, which would split Te 5p.", "The remaining notes are on the crystal's structure and ground state.", "A partly filled 5f shell has several states in r²SCAN, and a calculation can end in one that is up to 0.1 eV per atom above the lowest, with another gap and another ranking of the magnetic orders. In our tests, r²SCAN's volumes for metals with moments on uranium, plutonium or americium ran from 6% too small to 15% too large.", "The ground state's moments on neptunium are the spins alone, without the orbital moments that spin–orbit coupling brings. The real moments on neptunium, and their order, may be quite different, and in many such metals they vanish.", "DFT can miss strong correlation in the 5f bands of neptunium, so the real states at the Fermi level may be quite different.", "r²SCAN+rVV10 can give a metal moments that are too large, or that the real one lacks, and can choose the wrong order."], "caution": "The crystal's structure or ground state is in some doubt; see the notes after the results.", "values": {"filled_shells": {"K 3p": {"electrons_per_atom": 6.0, "centre_eV": -14.76, "lower_mark_eV": -15.1, "upper_mark_eV": -14.4}, "Cr 3d": {"electrons_per_atom": 4.7, "centre_eV": -2.5, "lower_mark_eV": -3.7, "upper_mark_eV": -1.7}, "Np 6d": {"electrons_per_atom": 2.1, "centre_eV": null, "lower_mark_eV": null, "upper_mark_eV": -1.7}, "Np 5f": {"electrons_per_atom": 4.2, "centre_eV": -0.97, "lower_mark_eV": -1.9, "upper_mark_eV": -0.5}, "Te 5s": {"electrons_per_atom": 1.7, "centre_eV": -10.98, "lower_mark_eV": -11.5, "upper_mark_eV": -10.1}, "Te 5p": {"electrons_per_atom": 4.7, "centre_eV": -2.57, "lower_mark_eV": -4.0, "upper_mark_eV": -1.4}}, "states_at_the_fermi_level_per_eV_per_atom": 0.2, "mean_states_per_eV_per_atom_in_ranges_from_the_fermi_level": {"−1.5 to 0 eV": 0.54, "−0.3 to 0 eV": 0.12, "0 to 0.3 eV": 0.32, "0 to 1.5 eV": 0.45}, "shares_at_the_fermi_level_percent": {"Te 5p": 33, "Cr 3d": 27, "Np 5f": 25, "Np 6d": 6, "Te 5s": 3, "the rest": 6}, "states_at_the_fermi_level_per_eV_per_atom_of_its_element": {"Cr 3d": 0.44, "Np 6d": 0.092, "Np 5f": 0.41, "Te 5s": 0.012, "Te 5p": 0.14}}, "structure": {"cell": {"a": 7.551, "b": 4.351, "c": 8.472, "beta": 107.5}, "sites": [["K", "1a", 0, 0, 0], ["K", "1e", 0.5, 0.5, 0], ["Cr", "1f", 0, 0.5, 0.5], ["Np", "1g", 0.5, 0, 0.5], ["Te", "2m", 0.2066, 0, 0.6938], ["Te", "2n", 0.2403, 0.5, 0.2926]], "relaxed_in": "r²SCAN+rVV10", "starting_structure": "a calculated one from the Alexandria database"}, "ground_state": {"method": "r²SCAN+rVV10", "program": "our DFT code", "energy_above_hull_meV_per_atom": 69, "magnetic_order": "ferromagnetic", "kind_of_order_is_decided_in_this_method": false}, "notes_on_the_results": {"notes": ["Part of Np 6d lies far down, among the s bands, which pull its lower mark down to −11.0 eV, and can pull its centre too, which comes out at −3.73 eV, so neither is given as a value.", "Within 1.5 eV of the Fermi level the density of states, per eV and atom and averaged over about 0.1 eV, is highest (1.39) at +1.25 eV. It stays above half of that from +1.12 to +1.38 eV. Within 1.5 eV of the Fermi level it is lowest (0.009) at +0.85 eV.", "The remaining notes are on the crystal's structure and ground state.", "The magnetic order is undecided, since the lowest states are too close to rank with confidence.", "Spin–orbit coupling takes the ground state's density of states at the Fermi level from 0.20 to 0.26 per eV per atom. The coupling's change in the states at the Fermi level is only rough, above all near a band's edge, since its tetrahedra aren't corrected for the bands' curvature."]}, "run_times": {"this_property": ["Our DFT code, r²SCAN+rVV10 single point with density of states (8 atoms, 200 k-points, 1,080-point k-mesh for the density of states, spin-polarised): 5.9 min on 16 vCPUs (Intel Xeon)."]}}